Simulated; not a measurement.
{"material": "amorphous Al₀.₉B₀.₁O₁.₅ on Si", "family": "amorphous insulators on silicon, germanium and other cubic channels", "design": {"channel": "Si", "host": "Al", "guest": "B", "share": 0.1, "nitrogen": 0}, "what": "one cell of amorphous Al₀.₉B₀.₁O₁.₅", "formula": "Al45B5O75", "method": "Quenched from the melt with the learned potential PET-MAD, which also gave the vibrations, and relaxed with its cell in r²SCAN (our DFT code). The gap with vibrations is from one snapshot, so its difference from the gap at rest is noisy. A gap is at Γ. It passes over one filled level for every 20 anions, and up to as many empty ones that are spread over fewer than ten atoms. Our DFT code is version 0.2.0, and VASP is version 6.6.1, in our patched build r10. PET-MAD gives forces in two ways, as the gradient of its energy and by a quicker direct prediction, which needn't agree with it. This cell was quenched with the gradient, and the glasses in the method's own check against measurements with the direct forces. The optical permittivity is from r²SCAN in VASP.", "check_against_measurements": {"summary": "This method failed its check, against internal photoemission from one group on 12 channels and photoemission from seven groups on silicon. Between channels, a change in the insulator's conduction edge over the channel's valence edge was 0.68 eV off (root mean square), where 0.5 was allowed and predicting no change gives 0.70. A change of insulator was 0.69 eV off for electrons, against 0.64, and 0.87 for holes, against 0.92. Without silica, both were about twice as far off as predicting no change. Against internal photoemission, the conduction edges of insulators other than silica lay 0.5 eV too low on silicon, on average, and 0.5 eV too high on germanium. Barriers for holes were 0.7 eV too high on average, and Al₂O₃'s and HfO₂'s on silicon 0.9 to 2.3 eV too high. Nine of the alloy channels weren't compared, SiGe among them. The channel's gap, which the barrier for electrons subtracts, is unchecked, as are the density, the permittivity and the bonds.", "properties": {}}, "caveats": ["By our own rule, a cell is partly crystallised if its cations' strongest Bragg peak is over half a perfect crystal's. Glassy ones have 0.15 to 0.4 of it, and some lie between.", "The hybrid's gaps of these glasses can miss those of real films by about 2 eV either way. Silica's is 9.9 eV against a measured 8.9 (Afanas'ev and Stesmans, 2000)."], "quench_ps": 13.8, "partly_crystallised": false, "density_g_cm3": 2.881, "optical_permittivity_zz": 2.652, "gap_ev": {"r2scan": 4.349, "hse06": 5.442, "dielectric_dependent_pbe0": 7.478, "dielectric_dependent_pbe0_with_vibrations": 7.245}, "cations": {"Al": {"anions_around": 4.467, "median_bond_angstrom": 1.808}, "B": {"anions_around": 3.2, "median_bond_angstrom": 1.388}}, "largest_force_left_ev_angstrom": 0.033, "structure_from_learned_potential": {"lattice_angstrom": [[11.254, 0.0, 0.0], [0.0, 11.254, 0.0], [0.0, 0.0, 11.254]], "sites_fractional": [["O", 0.9405, 0.5397, 0.8978], ["O", 0.5218, 0.6106, 0.7301], ["B", 0.2727, 0.1361, 0.7518], ["O", 0.238, 0.4693, 0.1838], ["Al", 0.9955, 0.0579, 0.0211], ["O", 0.3303, 0.3485, 0.0017], ["O", 0.8429, 0.9513, 0.6729], ["Al", 0.4482, 0.2336, 0.6121], ["Al", 0.8034, 0.8701, 0.1119], ["O", 0.4301, 0.0416, 0.3061], ["O", 0.0122, 0.0783, 0.1901], ["O", 0.588, 0.5773, 0.1471], ["Al", 0.1223, 0.1674, 0.2549], ["Al", 0.2677, 0.9842, 0.9607], ["O", 0.849, 0.0129, 0.0678], ["Al", 0.4442, 0.9004, 0.7928], ["O", 0.7391, 0.8209, 0.9777], ["B", 0.459, 0.6315, 0.403], ["O", 0.3961, 0.149, 0.4888], ["Al", 0.7007, 0.156, 0.4282], ["O", 0.8065, 0.3582, 0.7501], ["O", 0.5108, 0.7238, 0.349], ["O", 0.7844, 0.1737, 0.2941], ["Al", 0.5195, 0.7313, 0.6222], ["O", 0.5669, 0.2052, 0.923], ["O", 0.0935, 0.5422, 0.7317], ["Al", 0.3207, 0.3251, 0.1628], ["O", 0.8072, 0.6006, 0.7276], ["O", 0.4069, 0.5409, 0.3453], ["O", 0.2314, 0.9286, 0.5211], ["O", 0.586, 0.9564, 0.7223], ["Al", 0.3487, 0.47, 0.9089], ["Al", 0.6937, 0.934, 0.613], ["O", 0.259, 0.1285, 0.8917], ["O", 0.966, 0.5501, 0.263], ["O", 0.95, 0.1893, 0.6595], ["Al", 0.2246, 0.3874, 0.6933], ["Al", 0.1957, 0.2558, 0.9677], ["O", 0.1474, 0.7104, 0.136], ["O", 0.9787, 0.9261, 0.475], ["Al", 0.8526, 0.6924, 0.9623], ["O", 0.2083, 0.2148, 0.1314], ["Al", 0.6514, 0.3866, 0.4677], ["B", 0.0743, 0.2, 0.6555], ["O", 0.2554, 0.8715, 0.3143], ["O", 0.4006, 0.8209, 0.661], ["Al", 0.266, 0.8221, 0.1723], ["O", 0.3476, 0.4688, 0.7577], ["Al", 0.7635, 0.3158, 0.2145], ["O", 0.5153, 0.7577, 0.8744], ["Al", 0.7857, 0.492, 0.8391], ["O", 0.3383, 0.9459, 0.0963], ["Al", 0.5871, 0.8486, 0.981], ["Al", 0.2516, 0.5996, 0.1004], ["O", 0.1463, 0.4838, 0.3875], ["O", 0.5848, 0.2558, 0.3837], ["O", 0.4517, 0.2406, 0.1742], ["O", 0.6939, 0.0166, 0.4856], ["O", 0.2232, 0.5596, 0.9531], ["O", 0.4601, 0.6244, 0.5269], ["O", 0.1464, 0.1229, 0.7078], ["Al", 0.6273, 0.4913, 0.027], ["Al", 0.0523, 0.8865, 0.8618], ["O", 0.5664, 0.1987, 0.7071], ["O", 0.9305, 0.4276, 0.5043], ["O", 0.6677, 0.7757, 0.5936], ["Al", 0.6666, 0.2796, 0.8112], ["Al", 0.0847, 0.4408, 0.2349], ["O", 0.321, 0.3093, 0.3285], ["O", 0.8808, 0.2856, 0.1174], ["O", 0.0283, 0.8047, 0.3102], ["Al", 0.8741, 0.0798, 0.7595], ["B", 0.9821, 0.3033, 0.0595], ["O", 0.0523, 0.4026, 0.0735], ["Al", 0.8449, 0.5294, 0.3906], ["Al", 0.9706, 0.873, 0.6204], ["Al", 0.2575, 0.9063, 0.6738], ["O", 0.4785, 0.5571, 0.9353], ["O", 0.8989, 0.7423, 0.1075], ["O", 0.5211, 0.3808, 0.5703], ["O", 0.7218, 0.5259, 0.5136], ["B", 0.5065, 0.6384, 0.8483], ["O", 0.831, 0.6918, 0.416], ["O", 0.9349, 0.7236, 0.614], ["Al", 0.0917, 0.4922, 0.8843], ["Al", 0.8631, 0.3269, 0.611], ["O", 0.3451, 0.0377, 0.7147], ["Al", 0.8901, 0.8322, 0.3774], ["Al", 0.3173, 0.0215, 0.4187], ["O", 0.319, 0.2477, 0.7081], ["O", 0.604, 0.0709, 0.1302], ["O", 0.3642, 0.7006, 0.1377], ["Al", 0.8585, 0.0639, 0.217], ["O", 0.2984, 0.4405, 0.5557], ["O", 0.6504, 0.4167, 0.8822], ["O", 0.7519, 0.4198, 0.3273], ["O", 0.7497, 0.2692, 0.5263], ["O", 0.1159, 0.9456, 0.9981], ["O", 0.9638, 0.7568, 0.8623], ["O", 0.1131, 0.302, 0.5945], ["O", 0.7449, 0.1336, 0.8169], ["Al", 0.5885, 0.0827, 0.823], ["Al", 0.0674, 0.3724, 0.4585], ["Al", 0.2977, 0.4473, 0.3993], ["O", 0.5114, 0.9744, 0.921], ["Al", 0.1247, 0.9135, 0.394], ["O", 0.154, 0.3527, 0.843], ["O", 0.741, 0.586, 0.9651], ["O", 0.1001, 0.879, 0.7106], ["O", 0.8133, 0.9151, 0.2663], ["O", 0.29, 0.8773, 0.849], ["O", 0.0302, 0.2127, 0.9882], ["O", 0.9661, 0.0185, 0.8649], ["Al", 0.4327, 0.4986, 0.628], ["Al", 0.5696, 0.2125, 0.076], ["O", 0.0548, 0.299, 0.3153], ["O", 0.1718, 0.0735, 0.3669], ["Al", 0.781, 0.66, 0.5793], ["Al", 0.9664, 0.6356, 0.7455], ["Al", 0.4447, 0.2039, 0.3356], ["Al", 0.4827, 0.9843, 0.1697], ["Al", 0.0094, 0.6929, 0.2064], ["Al", 0.512, 0.6961, 0.1954], ["O", 0.5562, 0.8406, 0.1358], ["O", 0.6541, 0.3444, 0.1069]]}, "structure_after_r2scan": {"lattice_angstrom": [[11.297, 0.064, 0.106], [0.064, 11.106, 0.224], [0.106, 0.224, 11.343]], "sites_fractional": [["O", 0.9434, 0.5112, 0.8794], ["O", 0.5241, 0.6108, 0.7284], ["B", 0.27, 0.1375, 0.7513], ["O", 0.2389, 0.4684, 0.1791], ["Al", 0.9969, 0.0568, 0.0212], ["O", 0.3353, 0.3457, 0.0012], ["O", 0.8471, 0.9484, 0.6743], ["Al", 0.4464, 0.2367, 0.6146], ["Al", 0.7862, 0.8856, 0.1185], ["O", 0.4252, 0.0398, 0.314], ["O", 0.0168, 0.075, 0.1909], ["O", 0.586, 0.5757, 0.1417], ["Al", 0.1234, 0.1637, 0.2547], ["Al", 0.2699, 0.9769, 0.9596], ["O", 0.8482, 0.0249, 0.0725], ["Al", 0.444, 0.9031, 0.788], ["O", 0.7287, 0.8376, 0.9817], ["B", 0.4595, 0.6387, 0.4026], ["O", 0.3986, 0.1531, 0.4929], ["Al", 0.703, 0.1574, 0.4283], ["O", 0.7985, 0.357, 0.7442], ["O", 0.5148, 0.728, 0.3429], ["O", 0.7888, 0.1774, 0.2955], ["Al", 0.5234, 0.7334, 0.6199], ["O", 0.5744, 0.2024, 0.9295], ["O", 0.1048, 0.539, 0.73], ["Al", 0.3234, 0.3242, 0.1624], ["O", 0.8071, 0.5985, 0.7256], ["O", 0.4058, 0.5506, 0.3457], ["O", 0.2338, 0.9241, 0.524], ["O", 0.5881, 0.9599, 0.7242], ["Al", 0.3501, 0.4686, 0.904], ["Al", 0.6982, 0.9339, 0.6179], ["O", 0.2622, 0.1251, 0.892], ["O", 0.9643, 0.5513, 0.2588], ["O", 0.9494, 0.1896, 0.6597], ["Al", 0.2187, 0.4007, 0.6929], ["Al", 0.2038, 0.2516, 0.9702], ["O", 0.1408, 0.7087, 0.1281], ["O", 0.9852, 0.9214, 0.4742], ["Al", 0.8354, 0.7136, 0.9679], ["O", 0.2121, 0.2142, 0.134], ["Al", 0.6503, 0.3888, 0.4651], ["B", 0.0732, 0.2029, 0.6585], ["O", 0.2527, 0.8467, 0.3163], ["O", 0.4048, 0.8237, 0.6603], ["Al", 0.2585, 0.8158, 0.1726], ["O", 0.3493, 0.4699, 0.7542], ["Al", 0.7669, 0.3219, 0.2151], ["O", 0.52, 0.7573, 0.8717], ["Al", 0.7903, 0.4884, 0.8396], ["O", 0.3316, 0.9457, 0.101], ["Al", 0.5745, 0.8498, 0.9821], ["Al", 0.248, 0.5998, 0.0905], ["O", 0.1461, 0.4836, 0.3821], ["O", 0.5868, 0.2573, 0.3818], ["O", 0.4549, 0.2378, 0.1759], ["O", 0.6981, 0.016, 0.4881], ["O", 0.2236, 0.56, 0.9463], ["O", 0.4619, 0.6313, 0.5254], ["O", 0.1435, 0.1243, 0.715], ["Al", 0.6307, 0.4904, 0.0263], ["Al", 0.049, 0.8806, 0.8659], ["O", 0.5592, 0.2062, 0.715], ["O", 0.9296, 0.4255, 0.4989], ["O", 0.672, 0.7767, 0.5942], ["Al", 0.6658, 0.2813, 0.8128], ["Al", 0.0861, 0.4432, 0.232], ["O", 0.3262, 0.3137, 0.3286], ["O", 0.8863, 0.2945, 0.1193], ["O", 0.0262, 0.8079, 0.3032], ["Al", 0.8734, 0.0761, 0.76], ["B", 0.9873, 0.3077, 0.0586], ["O", 0.058, 0.4077, 0.068], ["Al", 0.8449, 0.5305, 0.3891], ["Al", 0.9755, 0.8693, 0.6214], ["Al", 0.2569, 0.9019, 0.6774], ["O", 0.4778, 0.5543, 0.9325], ["O", 0.8859, 0.7545, 0.1102], ["O", 0.5181, 0.3831, 0.5639], ["O", 0.7229, 0.5244, 0.5137], ["B", 0.5086, 0.6378, 0.845], ["O", 0.8363, 0.692, 0.4193], ["O", 0.9416, 0.7191, 0.6157], ["Al", 0.0949, 0.4837, 0.8879], ["Al", 0.8573, 0.3266, 0.608], ["O", 0.3412, 0.0373, 0.7121], ["Al", 0.8929, 0.8354, 0.3783], ["Al", 0.3175, 0.0299, 0.4331], ["O", 0.3145, 0.2505, 0.7045], ["O", 0.6015, 0.0593, 0.1347], ["O", 0.3588, 0.6966, 0.1324], ["Al", 0.8642, 0.0679, 0.2202], ["O", 0.2964, 0.4503, 0.5532], ["O", 0.6556, 0.417, 0.8875], ["O", 0.751, 0.4256, 0.3251], ["O", 0.7479, 0.2679, 0.5251], ["O", 0.1157, 0.9408, 0.9965], ["O", 0.9586, 0.7482, 0.868], ["O", 0.1127, 0.306, 0.5955], ["O", 0.7423, 0.13, 0.8119], ["Al", 0.5865, 0.084, 0.8254], ["Al", 0.0676, 0.3704, 0.4555], ["Al", 0.2977, 0.4516, 0.3976], ["O", 0.4984, 0.9763, 0.9179], ["Al", 0.1313, 0.905, 0.3931], ["O", 0.163, 0.3493, 0.8458], ["O", 0.7487, 0.5876, 0.9644], ["O", 0.0996, 0.8762, 0.7158], ["O", 0.8104, 0.921, 0.2714], ["O", 0.2916, 0.8711, 0.8493], ["O", 0.0351, 0.2139, 0.9918], ["O", 0.9617, 0.0148, 0.8695], ["Al", 0.4308, 0.5014, 0.6235], ["Al", 0.5752, 0.2076, 0.0806], ["O", 0.0578, 0.2969, 0.3152], ["O", 0.177, 0.0675, 0.3653], ["Al", 0.7848, 0.6573, 0.5787], ["Al", 0.967, 0.6243, 0.7472], ["Al", 0.4481, 0.2051, 0.3372], ["Al", 0.4739, 0.98, 0.1783], ["Al", 0.0025, 0.6993, 0.2011], ["Al", 0.5032, 0.6883, 0.1945], ["O", 0.5448, 0.8367, 0.1348], ["O", 0.6572, 0.3414, 0.1093]]}, "run_times": ["r²SCAN and HSE06 on the channel's crystal in our DFT code (8 atoms): 26 s on 16 vCPUs (Intel Xeon).", "melt and quench of the insulator on the channel with PET-MAD, 10 runs (239 atoms): 519 to 1,408 s each on 16 vCPUs (AMD EPYC, Intel Xeon).", "r²SCAN relaxation of the stack in our DFT code, 10 runs (239 atoms): 69 to 215 s each on 16 vCPUs (AMD EPYC, Intel Xeon).", "melt, quench and vibrations of the glass with PET-MAD, on its energy's gradient, 6 runs (125 atoms): 2,302 to 2,763 s each on 4 vCPUs (Intel Xeon).", "r²SCAN relaxation of the glass in our DFT code, 6 runs (125 atoms): 139 to 656 s each on 16 vCPUs (AMD EPYC).", "levels of the glass in our DFT code, once with HSE06 and twice with dielectric-dependent PBE0, 6 runs (125 atoms): 129 to 188 s each on 16 vCPUs (AMD EPYC)."]}